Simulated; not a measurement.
{"formula": "Co8RhS8", "space_group": "Fm-3m", "property": "magnetic ground state among collinear orders", "method": {"name": "r²SCAN", "program": "dft", "known_error": "On metals of V to Ni other than oxides and halides in our tests, it told rightly whether a magnet has a net moment or is an antiferromagnet in 82 of 96, made strong magnets' net moments 14% too large on average, and gave moments to 13 of 22 that have no magnetic order."}, "notes": ["The moments are spins alone, and a site's is that within a sphere whose radius is about 0.4 of its atom's shortest bond.", "r²SCAN puts the magnetic metals Cr, Fe and Co too low in energy beside many of their compounds, so this crystal's energy above the hull may be too high."], "caution": "Some of these results are doubtful; see the notes after them.", "values": {"magnetic_order": "antiferromagnetic", "kind_of_order_is_decided_in_this_method": false, "net_moment_μB_per_formula_unit": 0.0, "site_moments_μB": {"Co": [0.43, -0.43]}, "list_of_orders": [{"order": "the ground state's order (spins opposed in 1/3 of the Co–Co pairs at 2.48 Å, 2/3 at 3.43 Å and all at 4.23 Å)", "energy_meV_per_magnetic_atom": -1.0}, {"order": "spins opposed in none of the Co–Co pairs at 2.48 Å, all at 3.43 Å and all at 4.23 Å (0.4 μB on only half of the Co)", "energy_meV_per_magnetic_atom": -0.8}, {"order": "spins opposed in half of the Co–Co pairs at 2.48 Å, half at 3.43 Å and all at 4.23 Å (0.2 to 0.5 μB on Co)", "energy_meV_per_magnetic_atom": -0.8}, {"order": "spins opposed in 1/3 of the Co–Co pairs at 2.48 Å, 2/3 at 3.43 Å and 1/3 at 4.23 Å (0.3 μB on Co)", "energy_meV_per_magnetic_atom": -0.5}, {"order": "no moments", "energy_meV_per_magnetic_atom": 0}]}, "structure": {"cell": {"a": 9.83}, "sites": [["Co", "32f", 0.374, 0.374, 0.374], ["Rh", "4a", 0, 0, 0], ["S", "8c", 0.25, 0.25, 0.25], ["S", "24e", 0.2438, 0, 0]], "relaxed_in": "r²SCAN", "starting_structure": "a calculated one from the Materials Project"}, "ground_state": {"method": "r²SCAN", "program": "dft", "energy_above_hull_meV_per_atom": 12}, "notes_on_the_results": {"notes": ["By their coarse meshes of k-points, the list's energies can be several meV off.", "The magnetic order is undecided, since the lowest states are too close to rank with confidence. The values are for one of them. Spins are opposed in 1/3 of the Co–Co pairs at 2.48 Å and in 2/3 at 3.45 Å. The spins form alternating (100) layers, 2.5 Å apart. DFT often gives a metal weak moments that the real one lacks, so this one's may not be real.", "This is the lowest state found from 27 collinear starts. The list's distances and energies, per Co, are from rougher runs with fewer k-points, on the structure relaxed from parallel spins. With the two compared states relaxed and with the full k-points, this state lies 2.2 meV per Co below the state without moments."]}}